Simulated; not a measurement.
{"material": "amorphous Ta₅₉Al₁₈Zr₁₈Si₅ oxide", "nominal_atomic_percent": {"Al": 5.62, "O": 68.8, "Si": 1.56, "Ta": 18.41, "Zr": 5.62}, "how_its_cells_were_made": "The learned potential PET-MAD-S 1.6 cooled 6 melts of about 100 atoms (starting temperature 3900 to 4300 K) at 85 to 94 K/ps, with its pressure corrected to DFT's, to 45% of their starting temperature, and then to 300 K in a few ps. VASP, in r²SCAN+rVV10 without spin, then relaxed each glass's atoms and volume at 0 K. Springs kept the hot anions from pairing. So fast a quench leaves more disorder than a real glass has, and the composition may really crystallise or unmix.", "cell": "Number 5 of 6. One cell's values scatter about the glass's.", "atoms_in_the_cell": {"Al": 6, "O": 68, "Si": 2, "Ta": 18, "Zr": 5}, "structure": {"method": "A learned potential's quench, last relaxed in r²SCAN+rVV10 by our DFT code.", "cubic_cell_side_angstrom": 11.06, "positions_angstrom": {"Al": [[6.02, 7.81, 6.23], [1.81, 2.7, 3.95], [0.31, 2.49, 6.75], [2.74, 0.74, 5.51], [0.46, 10.43, 7.07], [3.78, 0.1, 2.73]], "O": [[4.13, 10.85, 6.19], [2.03, 7.34, 5.0], [8.06, 6.81, 1.27], [9.18, 4.94, 8.12], [7.26, 8.91, 5.7], [10.88, 10.37, 0.89], [8.37, 4.56, 10.51], [1.11, 2.62, 10.83], [0.03, 0.88, 3.07], [2.4, 6.59, 2.51], [1.52, 2.75, 2.15], [1.65, 7.93, 10.62], [3.71, 9.44, 9.67], [10.67, 5.99, 4.2], [8.25, 2.46, 3.08], [7.12, 3.74, 6.87], [0.65, 9.5, 8.55], [1.34, 0.3, 10.32], [10.56, 7.09, 1.36], [7.44, 6.51, 9.29], [7.04, 2.03, 0.86], [0.51, 3.26, 8.42], [6.57, 6.19, 6.15], [6.1, 8.21, 2.15], [3.02, 8.78, 7.28], [7.19, 10.4, 0.79], [6.17, 10.9, 8.48], [7.66, 6.07, 3.65], [9.94, 1.9, 0.79], [3.88, 6.7, 8.99], [3.0, 1.31, 3.88], [8.6, 0.07, 4.21], [1.75, 2.21, 5.74], [0.17, 7.02, 7.75], [5.99, 8.63, 10.6], [5.55, 4.89, 8.78], [5.41, 0.85, 2.92], [9.43, 8.31, 3.69], [3.82, 5.37, 6.17], [4.92, 5.88, 3.35], [0.72, 0.98, 7.76], [3.39, 2.13, 10.45], [10.97, 5.63, 10.19], [9.64, 8.36, 10.09], [8.95, 4.25, 5.07], [1.98, 5.56, 8.36], [5.21, 0.64, 10.62], [11.05, 3.28, 4.02], [4.46, 10.02, 1.24], [5.43, 6.24, 0.29], [2.58, 4.93, 0.25], [4.61, 7.95, 5.2], [2.52, 4.32, 4.05], [3.24, 9.77, 3.66], [3.29, 0.52, 8.64], [0.17, 4.38, 6.32], [2.63, 0.58, 1.38], [7.41, 2.51, 9.28], [1.62, 10.41, 5.74], [4.43, 3.14, 1.83], [6.82, 4.39, 1.81], [10.0, 1.76, 5.88], [10.06, 9.79, 6.34], [6.05, 3.47, 4.26], [9.67, 4.77, 2.05], [9.22, 0.0, 9.67], [3.11, 3.18, 8.15], [5.59, 8.34, 7.88]], "Si": [[5.98, 9.37, 1.03], [10.52, 4.55, 4.88]], "Ta": [[5.68, 7.11, 9.6], [9.41, 6.54, 2.83], [2.98, 8.91, 5.27], [10.58, 9.95, 10.11], [1.84, 1.96, 9.11], [3.74, 4.93, 7.93], [0.53, 1.1, 1.11], [8.84, 9.48, 5.01], [9.68, 1.66, 4.03], [7.42, 4.25, 8.7], [3.2, 5.99, 4.14], [3.54, 11.04, 10.74], [6.12, 2.49, 2.52], [4.54, 10.18, 7.98], [6.24, 6.24, 2.01], [7.12, 4.68, 5.21], [11.04, 5.25, 8.25], [2.83, 3.22, 0.84]], "Zr": [[1.35, 6.49, 0.8], [7.18, 0.62, 10.22], [1.97, 7.74, 8.65], [9.14, 6.52, 10.66], [8.62, 3.41, 1.06]]}}, "density": {"method": "The volume that VASP's r²SCAN+rVV10 gave after the learned potential's quench.", "known_error": "It was 4% from the measured density (root mean square) in 45 oxide glasses and dense films.", "g_per_cm3": 6.16}, "thermal_conductivity": {"method": "Calculated by the harmonic theory of Allen and Feldman, in r²SCAN+rVV10 without spin, by our plane-wave PAW DFT code. That relaxed the cell's atoms again at its volume, to 0.003 eV/Å, and found its force constants by perturbation theory, at 500 eV and Γ. They were interpolated to 4×4×4 wavevectors, with the long-ranged forces of the Born charges. A mode's diffusivity sums its couplings to the others by the heat flux, and we gave that sum's delta function a Gaussian's standard deviation of 1.2 meV, which is four spacings of the lower half of the modes. The modes have Bose–Einstein statistics, and the structure is frozen at every temperature. Anharmonicity, the long free paths of sound waves, any electrons' heat and a film's interfaces are left out.", "known_error": "It usually reads low, and it failed its check on films. For about 55 bulk oxide glasses at room temperature, it gave a median 0.8 of the measured value, and 0.65 to 1.1 for eight in ten. About a quarter of those were measured as diffusivities, which we multiplied by our own heat capacities. For 19 oxide and nitride films the median was 0.8 too, but that range was 0.5 to 1.6, and it predicted the changes between one laboratory's films no better than assuming none. In–Zn and In–Ga–Zn oxides read 0.45 to 0.75, and no oxide of Hf or Zr could be checked. Other temperatures are nearly unchecked, and the cold values can be much lower still, as Si₃N₄'s was at 100 K.", "at_300_k_w_per_m_k": 0.715, "along_x_y_and_z_at_300_k_w_per_m_k": [0.692, 0.743, 0.71], "by_temperature_w_per_m_k": {"100 K": 0.353, "150 K": 0.485, "200 K": 0.584, "250 K": 0.659, "300 K": 0.715, "400 K": 0.79, "500 K": 0.835, "600 K": 0.863}}, "dielectric_response": {"method": "Perturbation theory in r²SCAN+rVV10 by our DFT code, on a shifted 2×2×2 mesh, with the ions' part from the harmonic modes at Γ. One soft mode can dominate that part in a cell.", "known_error": "These weren't themselves checked against measurements. In 356 oxide cells both constants were a median 2% above those of a method in VASP, whose static constant erred by about 25% against measured oxides. That one was 1.6 to 1.8 times too high for five of nine films with much La or Zr, and only 0.4 to 0.6 of the four highest measured constants, those of Nb₂O₅, SrTa₂O₆, LaLuO₃ and a bismuth borate.", "electronic_dielectric_constant": 3.83, "static_dielectric_constant": 15.9, "mean_born_charges_e": {"Al": 3.21, "O": -2.31, "Si": 3.62, "Ta": 5.75, "Zr": 5.4}}, "run_times": ["r²SCAN+rVV10 relaxation, perturbation theory with a field and Allen–Feldman sums in our DFT code (99 atoms): 524 s on 16 vCPUs (AMD EPYC)."]}